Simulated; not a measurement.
{"formula": "Sr4NiRh3O12", "space_group": "Im-3m", "property": "Bader charges", "method": {"name": "r²SCAN+U (U = 2.4 eV on Ni), with Bader's analysis of the density", "program": "our DFT code", "known_error": "In our tests on over 100 crystals, our DFT code's and VASP's mean charges of an element differed by 0.01 e in the median, and by about 0.3 e at most, in perchlorates, where our DFT code's match a calculation with all the electrons."}, "notes": ["A Bader charge is not an oxidation state: in a salt it's usually smaller, and in an alloy it also counts how the atoms share the space.", "Our own script averages the atoms' charges, and gives any maximum of the density on a bond between two like atoms of a non-metal or metalloid to those atoms.", "Electrons between the atoms, as in an electride, count as an atom's unless the density has a maximum there.", "The remaining notes are on the crystal's structure and ground state.", "r²SCAN+U can choose the wrong magnetic order, or give one to a crystal that really has none."], "caution": "The crystal's structure or ground state is in some doubt; see the notes after the results.", "values": {"mean_charges_e": {"Sr": 1.65, "Ni": 1.42, "Rh": 1.78, "O": -1.11}, "mean_basin_volumes_Å3": {"Sr": 15.8, "Ni": 8.0, "Rh": 9.8, "O": 11.9}}, "structure": {"cell": {"a": 7.868}, "sites": [["Sr", "8c", 0.25, 0.25, 0.25], ["Ni", "2a", 0, 0, 0], ["Rh", "6b", 0, 0.5, 0.5], ["O", "12d", 0.25, 0, 0.5], ["O", "12e", 0.2563, 0, 0]], "relaxed_in": "r²SCAN+U (U = 2.4 eV on Ni)", "starting_structure": "a calculated one from the Alexandria database"}, "ground_state": {"method": "r²SCAN+U", "program": "our DFT code", "energy_above_hull_meV_per_atom": 41, "magnetic_order": "ferromagnetic"}, "notes_on_the_results": {"notes": ["The remaining notes are on the crystal's structure and ground state.", "The crystal comes out as a metal with its U, which suits insulators: a U favours moments, and an order of charges or orbitals that would open a gap can be missed.", "The ground state leaves out spin–orbit coupling, which is strong on Rh, and can change or remove the moments, and with them the order and any gap."]}, "run_times": {"this_property": ["Our DFT code, r²SCAN+U single point with Bader charges (20 atoms, 8×8×8 k-mesh, spin-polarised): 20 s on 16 vCPUs (AMD EPYC)."]}}